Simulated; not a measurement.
{"formula": "MnRuP", "space_group": "Pnma", "property": "relaxed structure and formation energy", "method": {"name": "r²SCAN", "program": "dft", "known_error": "On magnetic metals in our tests, it missed measured formation enthalpies by 0.08 eV per atom and volumes by 2% on average. Its competing phases and elements may have used any of our builds. Put on one zero, their energies agreed within 0.13 meV per atom in nine of ten, but about one magnetic run in fifty ended in another state."}, "notes": ["A learned potential took the relaxation's first steps, and DFT finished it. No distortion of lower symmetry was looked for, except any that an order of spins or orbitals brings, so the crystal may be unstable against one.", "The hull is built from a list of measured and predicted phases of these elements, in the same method. Most of those were relaxed by a learned potential and then loosely by DFT, which in a few left the potential's cell as it was.", "In our tests the cohesive energies of 22 transition metals missed by 0.4 eV per atom on average, and a compound carries its elements' errors in proportion.", "r²SCAN can give a metal moments that are too large, or that the real one lacks, and can choose the wrong order.", "r²SCAN's large moments on Mn made several metals' volumes over 5% too large in our tests."], "caution": "Some of these results are doubtful; see the notes after them.", "values": {"formation_energy_eV_per_atom": -0.676, "energy_above_hull_meV_per_atom": 0, "cohesive_energy_eV_per_atom": 4.98, "band_gap_eV": 0.0, "states_at_fermi_level_per_eV_per_atom": 0.05, "unenhanced_sommerfeld_coefficient_mJ_per_K2_per_mol_of_atoms": 0.13, "density_g_per_cm3": 7.67, "volume_Å3_per_atom": 13.49, "magnetic_order": "antiferromagnetic", "kind_of_order_is_decided_in_this_method": true, "net_moment_μB_per_formula_unit": 0.0, "dimensions_of_bonding": 3, "is_polar": false, "nearest_neighbours_Å": {"Ru–P": 2.29, "Mn–P": 2.63}, "neighbours": {"Mn": "5 P (1 at 2.63, 2 at 2.64 and 2 at 2.68 Å), 6 Ru at 2.80 to 2.89 Å and 2 Mn at 3.01 Å", "Ru": "4 P (1 at 2.29, 2 at 2.33 and 1 at 2.37 Å), 6 Mn at 2.80 to 2.89 Å and 2 Ru at 2.84 Å [RuP₄ tetrahedron, angles 99 to 119°]", "P": "4 Ru (1 at 2.29, 2 at 2.33 and 1 at 2.37 Å) and 5 Mn (1 at 2.63, 2 at 2.64 and 2 at 2.68 Å)"}, "lowest_mixture_of_other_formulas": [{"formula": "Ru3P2", "space_group": "P-3m1", "share_of_atoms": 0.476, "formation_energy_eV_per_atom": -0.557, "structure_is_from": "Alexandria"}, {"formula": "Mn2P", "space_group": "Pnma", "share_of_atoms": 0.429, "formation_energy_eV_per_atom": -0.553, "structure_is_by_analogy": true}, {"formula": "MnRu", "space_group": "Pm-3m", "share_of_atoms": 0.095, "formation_energy_eV_per_atom": -0.122, "structure_is_by_analogy": true}], "energy_above_that_mixture_meV_per_atom": -162}, "structure": {"cell": {"a": 6.225, "b": 3.721, "c": 6.99}, "sites": [["Mn", "4c", 0.0232, 0.25, 0.1677], ["Ru", "4c", 0.1564, 0.25, 0.5637], ["P", "4c", 0.2826, 0.25, 0.8714]], "relaxed_in": "r²SCAN", "before_relaxation": {"source": "a calculated one, made by putting other elements into a structure from the Materials Project or the Crystallography Open Database and relaxing it with the learned potential PET-OMat", "space_group": "Pnma", "cell": {"a": 6.054, "b": 3.73, "c": 7.009}, "sites": [["Mn", "4c", 0.0309, 0.25, 0.1758], ["Ru", "4c", 0.154, 0.25, 0.5671], ["P", "4c", 0.2645, 0.25, 0.8801]]}}, "notes_on_the_results": {"notes": ["The states at the Fermi level are averaged over about 0.1 eV. Its bands overlap so little that this average may be what gives it most of them, so they and the Sommerfeld coefficient are only rough.", "Through its 5 P, Mn shares edges with 6 Mn and 6 Ru, and corners with 8 Mn (Mn–P–Mn 135 to 140°) and 8 Ru. Through its 4 P, Ru shares edges with 6 Mn and 2 Ru, and corners with 8 Mn and 8 Ru (Ru–P–Ru 106 to 127°).", "The formation energy is relative to antiferromagnetic δ-Mn (lower in r²SCAN than its usual form), hcp Ru and black P (measured enthalpies usually start from red P or else from white P, which lies higher).", "The Mn₂P in the mixture lies 18 meV per atom below a measured form, which is in space group P-62m (COD 1539073).", "Another structure of this formula, one built by analogy with a form of MnRuAs, in space group P-62m, lies 15 meV per atom above the crystal.", "The relaxed crystal is itself among the listed phases, one built by analogy with a form of MnFeP.", "Any gap is under 0.05 eV, as the valence and conduction bands touch or nearly do.", "Its bands, in r²SCAN, touch or overlap only slightly, and that functional can close a real gap."]}, "run_times": {"relaxation_and_ground_state": ["The learned potential PET-OMat, first guess at the structure, which DFT may not use (12 atoms): 10 s on 4 vCPUs (AMD EPYC).", "r²SCAN single point, 9 runs (spin-polarised): from 11 s (12 atoms, 336 k-points, light settings) to 49 s (12 atoms, 280 k-points, light settings) on 4 vCPUs, summing to 4.0 min.", "r²SCAN single point, 11 runs (spin-polarised): from 12 s (12 atoms, 280 k-points, light settings) to 65 s (24 atoms, 189 k-points, light settings) on 16 vCPUs, summing to 5.7 min.", "r²SCAN single point, 2 runs (24 atoms, spin-polarised, light settings): 3 s (150 k-points) and 3 s (160 k-points) on one H100 GPU.", "r²SCAN relaxation (12 atoms, 240 k-points, spin-polarised, 6 steps): 4 s on one H100 GPU.", "r²SCAN relaxation, 2 runs (24 atoms, spin-polarised, 6 steps): 45 s (120 k-points) and 46 s (112 k-points) on 16 vCPUs (Intel Xeon).", "r²SCAN single point with band energies, 3 runs (24 atoms, 294 k-points, spin-polarised): from 52 s (bands at 64 k-points) to 2.1 min (bands at 212 k-points) on 16 vCPUs, summing to 4.1 min.", "Together these used 3.3 vCPU-hours and 10 s of an H100."]}}